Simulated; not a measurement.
{"formula": "TlAgCuBr3", "space_group": "P2_1/m", "property": "refractive index and optical absorption", "method": {"name": "r²SCAN+rVV10 by independent particles, moved to HSE06's gap, without excitons, local fields, phonons or spin–orbit coupling", "program": "dft", "known_error": "In our tests on 54 crystals with direct gaps over 1.2 eV, it missed the refractive index measured below the gap by 3% on average, while Abbe numbers were about a quarter too high, and absorption near the edge was often only half the measured."}, "notes": ["If p, d or f levels of Tl form a band edge, spin–orbit coupling mixes them, which can brighten a weak or forbidden transition, though not one that parity forbids, and can shrink the spread between polarisations.", "The onsets share the error of HSE06's gap. In our tests on 80 compounds of Cu or Ag, HSE06 missed the measured gap by 0.35 eV on average, and was usually too narrow.", "In our tests on five halides of Tl or Pb, HSE06's gap with the coupling was 0.4 to 1.0 eV narrower than the measured one.", "Coordinates of k are in the reciprocal axes of the conventional cell.", "The remaining notes are on the crystal's structure and ground state.", "r²SCAN binds monovalent Cu in halides too weakly against divalent Cu and the metal, by 0.3 to 0.5 eV for each Cu atom in our tests against measurement. So it makes the real CuCl, CuBr and CuI unstable, and halides with less Cu too stable.", "r²SCAN+rVV10 puts Cu's and Ag's filled d levels too high, so such a compound's gap is typically 1 to 2 eV too narrow, and can close.", "With spin–orbit coupling a gap in r²SCAN+rVV10 is usually too narrow, so it needn't be nearer the real one than the gap without."], "caution": "Some of these results are doubtful; see the notes after them.", "structure": {"cell": {"a": 8.907, "b": 4.064, "c": 9.215, "beta": 104.71}, "sites": [["Tl", "2e", 0.1881, 0.25, 0.2283], ["Ag", "2e", 0.6439, 0.25, 0.1167], ["Cu", "2e", 0.0632, 0.25, 0.5805], ["Br", "2e", 0.1202, 0.25, 0.8584], ["Br", "2e", 0.5424, 0.25, 0.8065], ["Br", "2e", 0.7854, 0.25, 0.4649]], "relaxed_in": "r²SCAN+rVV10", "starting_structure": "a calculated one from the Alexandria database"}, "values": {"refractive_index_at_long_wavelengths": 2.16, "electronic_permittivity": 4.68, "refractive_index_at_589_nm": 2.25, "refractive_index_at_589_nm_by_polarisation": {"at 31° from c": 2.22, "along b": 2.26, "at 17° from a": 2.27}, "birefringence_at_long_wavelengths": 0.045, "birefringence_at_589_nm": 0.049, "abbe_number": 18, "onset_of_direct_absorption_at_1_per_μm_eV": 3.49, "onset_above_band_gap_eV": 0.31, "onset_of_direct_absorption_at_10_per_μm_eV": 4.11, "direct_absorption_at_589_nm_per_μm": 0, "efficiency_of_an_ideal_solar_cell_0.5_μm_thick_by_direct_absorption_percent": 1.5}, "ground_state": {"method": "r²SCAN+rVV10", "program": "dft", "energy_above_hull_meV_per_atom": 29, "magnetic_order": "none"}, "notes_on_the_results": {"notes": ["Every transition is moved up by 1.13 eV, which makes the least direct gap 3.20 eV, as in HSE06. The band gap in HSE06 is 3.18 eV, and without phonons nothing is absorbed between the two.", "The transition across r²SCAN+rVV10's least direct gap, at the zone-boundary point k = (0.5, 0, −0.5), is weak: its Kane energy 2|p|²/m is 0.17 eV, as a mean over polarisations. The first transition at that point whose mean Kane energy is 1 eV or more lies 0.94 eV higher.", "Some polarisation reaches 1 per μm at 3.32 eV, and at 3.76 eV all of them do, a spread of 0.45 eV. The first polarisation lies along b and the last at 5° from a, 90° apart.", "Up to 10 eV, the mean ε₂, smoothed by 0.1 eV, has peaks of 5.4 at 5.5 eV and 5.7 at 8.1 eV.", "Sunlight (AM1.5G) offers 1.1 mA/cm² above the band gap of 3.18 eV, of which a film 500 nm thick on a mirror, with no reflection at its front, absorbs 0.6. With only the radiative loss of a perfect absorber with that gap, a film's efficiency would be 1.5%.", "Spin–orbit coupling, which is left out, narrows the least direct gap by 0.13 eV, and may move the onsets by as much."]}, "run_times": {"this_property": ["HSE06 single point with band energies (12 atoms, 30 k-points, bands at 7 k-points): 39 s on 16 vCPUs (Intel Xeon).", "r²SCAN+rVV10 single point with independent-particle optics (12 atoms, 48 k-points, 131 bands, k·p interpolation between the k-points): 82 s on 4 vCPUs (Intel Xeon).", "r²SCAN+rVV10 single point with independent-particle optics (12 atoms, 48 k-points, 1 k-point for the optics, 22 empty bands): 40 s on 4 vCPUs (Intel Xeon).", "Together these used 19 vCPU-minutes."]}}